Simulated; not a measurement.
{"material": "amorphous Ti₆₉Nb₁₉Hf₁₂ oxide", "nominal_atomic_percent": {"Hf": 3.88, "Nb": 6.14, "O": 67.69, "Ti": 22.29}, "how_its_cells_were_made": "The learned potential PET-MAD-S 1.6 cooled 6 melts of about 98 atoms (starting temperature 2900 to 3200 K) at 64 to 70 K/ps, with its pressure corrected to DFT's, to 45% of their starting temperature, and then to 300 K in a few ps. VASP, in r²SCAN+rVV10 without spin, then relaxed each glass's atoms and volume at 0 K. Springs kept the hot anions from pairing. So fast a quench leaves more disorder than a real glass has, and the composition may really crystallise or unmix.", "cell": "Number 2 of 6. One cell's values scatter about the glass's.", "atoms_in_the_cell": {"Hf": 4, "Nb": 6, "O": 67, "Ti": 22}, "structure": {"method": "A learned potential's quench, last relaxed in r²SCAN+rVV10 by our DFT code.", "cubic_cell_side_angstrom": 10.626, "positions_angstrom": {"Hf": [[7.85, 6.34, 3.78], [10.6, 10.47, 0.51], [5.6, 10.51, 6.78], [2.89, 6.68, 2.4]], "Nb": [[2.73, 5.34, 7.12], [0.86, 1.84, 8.65], [3.02, 0.88, 2.41], [3.26, 3.71, 0.21], [6.9, 3.42, 9.48], [5.53, 9.16, 3.2]], "O": [[4.15, 1.07, 6.06], [6.85, 2.09, 1.77], [1.89, 8.07, 3.5], [4.71, 0.56, 8.53], [4.02, 8.87, 4.77], [5.18, 7.02, 9.52], [1.4, 0.05, 9.46], [8.71, 10.21, 10.33], [6.19, 7.49, 4.21], [6.19, 3.42, 7.8], [8.68, 2.64, 4.17], [3.16, 3.82, 5.88], [0.18, 8.76, 5.03], [6.53, 5.01, 0.14], [7.61, 5.31, 5.48], [6.73, 9.64, 8.53], [5.57, 3.62, 4.78], [8.2, 4.79, 8.78], [3.42, 4.92, 8.94], [5.09, 8.47, 6.95], [4.07, 0.46, 0.79], [8.21, 6.64, 1.77], [4.44, 8.14, 2.17], [10.35, 8.66, 1.67], [0.67, 6.36, 2.19], [3.32, 9.06, 9.44], [2.8, 6.84, 5.93], [3.16, 2.37, 3.79], [8.56, 3.61, 0.38], [4.62, 0.18, 3.25], [6.89, 9.89, 5.15], [5.03, 5.76, 6.64], [7.92, 7.49, 9.72], [2.58, 2.44, 1.38], [4.47, 3.82, 2.24], [2.67, 2.27, 9.4], [9.21, 3.44, 6.65], [0.05, 3.6, 8.93], [7.34, 1.57, 9.77], [2.09, 0.26, 4.45], [9.12, 0.95, 1.81], [9.93, 6.01, 4.16], [1.23, 1.83, 6.78], [10.02, 5.8, 10.48], [9.07, 9.46, 7.26], [1.52, 10.61, 1.82], [6.81, 9.78, 1.91], [0.07, 8.49, 9.63], [5.19, 3.11, 10.45], [0.62, 3.17, 4.62], [1.54, 4.46, 0.25], [2.2, 6.97, 8.43], [0.17, 1.89, 0.06], [1.98, 9.42, 6.94], [2.22, 4.87, 3.29], [10.03, 6.6, 7.54], [10.27, 3.69, 2.18], [2.17, 7.48, 0.5], [9.58, 0.47, 5.15], [4.23, 6.0, 3.9], [7.56, 7.35, 7.24], [3.77, 5.6, 0.76], [7.38, 4.43, 2.75], [7.25, 1.05, 7.08], [9.81, 1.11, 8.27], [8.72, 8.24, 3.96], [1.03, 4.83, 7.02]], "Ti": [[8.14, 5.99, 0.13], [0.36, 7.25, 0.55], [8.14, 0.33, 8.41], [0.46, 4.65, 3.53], [3.48, 0.34, 9.72], [7.6, 0.46, 0.91], [4.61, 7.24, 5.43], [3.49, 6.69, 9.84], [2.69, 1.83, 5.51], [1.76, 8.78, 8.59], [8.73, 9.57, 5.37], [9.05, 7.86, 8.25], [2.05, 9.18, 5.09], [8.55, 2.8, 2.44], [9.93, 2.25, 5.48], [6.26, 4.45, 6.21], [10.45, 3.71, 0.23], [9.77, 4.76, 7.74], [6.23, 7.9, 8.3], [6.09, 3.8, 1.59], [10.55, 7.8, 3.44], [3.95, 4.12, 4.1]]}}, "density": {"method": "The volume that VASP's r²SCAN+rVV10 gave after the learned potential's quench.", "known_error": "It was 4% from the measured density (root mean square) in 45 oxide glasses and dense films.", "g_per_cm3": 4.7}, "thermal_conductivity": {"method": "Calculated by the harmonic theory of Allen and Feldman, in r²SCAN+rVV10 without spin, by our plane-wave PAW DFT code. That relaxed the cell's atoms again at its volume, to 0.003 eV/Å, and found its force constants by perturbation theory, at 500 eV and Γ. They were interpolated to 4×4×4 wavevectors, with the long-ranged forces of the Born charges. A mode's diffusivity sums its couplings to the others by the heat flux, and we gave that sum's delta function a Gaussian's standard deviation of 1.2 meV, which is four spacings of the lower half of the modes. The modes have Bose–Einstein statistics, and the structure is frozen at every temperature. Anharmonicity, the long free paths of sound waves, any electrons' heat and a film's interfaces are left out.", "known_error": "It usually reads low, and it failed its check on films. For about 55 bulk oxide glasses at room temperature, it gave a median 0.8 of the measured value, and 0.65 to 1.1 for eight in ten. About a quarter of those were measured as diffusivities, which we multiplied by our own heat capacities. For 19 oxide and nitride films the median was 0.8 too, but that range was 0.5 to 1.6, and it predicted the changes between one laboratory's films no better than assuming none. In–Zn and In–Ga–Zn oxides read 0.45 to 0.75, and no oxide of Hf or Zr could be checked. Other temperatures are nearly unchecked, and the cold values can be much lower still, as Si₃N₄'s was at 100 K.", "at_300_k_w_per_m_k": 0.961, "along_x_y_and_z_at_300_k_w_per_m_k": [0.924, 0.963, 0.995], "by_temperature_w_per_m_k": {"100 K": 0.439, "150 K": 0.633, "200 K": 0.778, "250 K": 0.883, "300 K": 0.961, "400 K": 1.06, "500 K": 1.12, "600 K": 1.15}}, "dielectric_response": {"method": "Perturbation theory in r²SCAN+rVV10 by our DFT code, on a shifted 2×2×2 mesh, with the ions' part from the harmonic modes at Γ. One soft mode can dominate that part in a cell.", "known_error": "These weren't themselves checked against measurements. In 356 oxide cells both constants were a median 2% above those of a method in VASP, whose static constant erred by about 25% against measured oxides. That one was 1.6 to 1.8 times too high for five of nine films with much La or Zr, and only 0.4 to 0.6 of the four highest measured constants, those of Nb₂O₅, SrTa₂O₆, LaLuO₃ and a bismuth borate.", "electronic_dielectric_constant": 5.16, "static_dielectric_constant": 31.1, "mean_born_charges_e": {"Hf": 5.69, "Nb": 6.65, "O": -2.61, "Ti": 5.1}}, "run_times": ["r²SCAN+rVV10 relaxation, perturbation theory with a field and Allen–Feldman sums in our DFT code (99 atoms): 608 s on 16 vCPUs (AMD EPYC)."]}